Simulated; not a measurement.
{"formula": "Fe2SiP", "space_group": "Pmc2_1", "property": "magnetic ground state among collinear orders", "method": {"name": "r²SCAN", "program": "dft", "known_error": "On metals of V to Ni other than oxides and halides in our tests, it told rightly whether a magnet has a net moment or is an antiferromagnet in 82 of 96, made strong magnets' net moments 14% too large on average, and gave moments to 13 of 22 that have no magnetic order. Its competing phases and elements may have used any of our builds. Put on one zero, their energies agreed within 0.13 meV per atom in nine of ten, but about one magnetic run in fifty ended in another state."}, "notes": ["The moments are spins alone, and a site's is that within a sphere whose radius is about 0.4 of its atom's shortest bond.", "A label such as Fe1 counts that element's sites, in the structure's order.", "r²SCAN puts the magnetic metals Cr, Fe and Co too low in energy beside many of their compounds, so one that has been made can seem unstable, most of all where that element is among its competing phases.", "Plain r²SCAN's moments in the antiferromagnetic metals that we tested were about right where the measured ones are large, but 1 to 2 μB too high where those are about 2 μB or less. Plain r²SCAN also gives moments, small or large, to many metals that have no magnetic order."], "caution": "Some of these results are doubtful; see the notes after them.", "values": {"magnetic_order": "antiferromagnetic", "kind_of_order_is_decided_in_this_method": true, "net_moment_μB_per_formula_unit": 0.0, "site_moments_μB": {"Fe1": [1.47, -1.47], "Fe2": [1.39, -1.39], "Si": [0.03, -0.03], "P": [0.04, -0.04]}, "list_of_orders": [{"order": "the ground state's order (spins opposed in none of the Fe1–Fe1 pairs at 2.67 Å, none of the Fe1–Fe2 pairs at 2.69 Å and all of the Fe2–Fe2 pairs at 2.70 Å)", "energy_meV_per_magnetic_atom": -37}, {"order": "spins opposed in all of the Fe1–Fe1 pairs at 2.67 Å, none of the Fe1–Fe2 pairs at 2.69 Å and none of the Fe2–Fe2 pairs at 2.70 Å", "energy_meV_per_magnetic_atom": -25}, {"order": "parallel spins (1.0 to 1.2 μB on Fe)", "energy_meV_per_magnetic_atom": 0}]}, "structure": {"cell": {"a": 3.092, "b": 5.769, "c": 5.225}, "sites": [["Fe", "2a", 0, 0.053, 0], ["Fe", "2b", 0.5, 0.4363, 0.01], ["Si", "2a", 0, 0.3225, 0.3242], ["P", "2b", 0.5, 0.1849, 0.6882]], "relaxed_in": "r²SCAN", "starting_structure": "a calculated one from the Materials Project"}, "ground_state": {"method": "r²SCAN", "program": "dft", "energy_above_hull_meV_per_atom": 55}, "notes_on_the_results": {"notes": ["By their coarse meshes of k-points, the list's energies can be several meV off.", "Spins are parallel out to 2.70 Å, and opposed in all of the Fe2–Fe2 pairs at 2.71 Å and in none of the Fe1–Fe1 pairs at 3.09 Å.", "This is the lowest state found from 26 collinear starts. The list's distances and energies, per Fe, are from rougher runs with fewer k-points, on the structure relaxed from parallel spins. With the two compared states relaxed and with the full k-points, this state lies 40 meV per Fe below parallel spins. The list leaves out further states, from +6.4 up."]}}